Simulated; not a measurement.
{"formula": "Ca2Rh4InSn3", "space_group": "P-4m2", "property": "Mössbauer parameters", "of": {"nucleus": "119Sn"}, "method": {"name": "r²SCAN", "program": "dft", "known_error": "In our tests its isomer shifts missed 27 measured ones by 0.12 mm/s on average, and its splittings were typically a quarter off, and too large for tin(II)."}, "notes": ["The parameters are for atoms at rest. Velocities are for the γ ray of 23.87 keV. The splitting has the sign of eQVzz, for the excited level's tabulated quadrupole moment Q of −132 mb (Stone, IAEA, INDC(NDS)-0833, 2021). A site's number counts its element's sites in the structure's order.", "The isomer shift is against CaSnO₃ or SnO₂, from the density at the nucleus by a straight line that is fitted to the measured shifts of 27 sites. How well it ranks similar crystals hasn't been tested.", "Spin–orbit coupling is left out, which can move the gradients at and beside In and Sn. In our tests it moved some heavy elements' by next to nothing, and Bi's in Bi₂Se₃ by over half."], "values": {"sites": {"Sn1": {"isomer_shift_mm_per_s": 1.7, "quadrupole_splitting_mm_per_s": 0.54, "Vzz_1e21_V_per_m2": -6.51, "asymmetry": 0, "Vzz_axis": "along c"}, "Sn2": {"isomer_shift_mm_per_s": 1.68, "quadrupole_splitting_mm_per_s": 0.66, "Vzz_1e21_V_per_m2": -7.91, "asymmetry": 0.06, "Vzz_axis": "along c (towards a neighbouring Rh)"}}, "mean_isomer_shift_mm_per_s": 1.69}, "structure": {"cell": {"a": 4.426, "c": 10.863}, "sites": [["Ca", "2g", 0, 0.5, 0.2429], ["Rh", "1a", 0, 0, 0], ["Rh", "1b", 0.5, 0.5, 0], ["Rh", "2g", 0, 0.5, 0.6361], ["In", "1c", 0.5, 0.5, 0.5], ["Sn", "1d", 0, 0, 0.5], ["Sn", "2g", 0, 0.5, 0.8732]], "relaxed_in": "r²SCAN", "starting_structure": "a calculated one from the Alexandria database"}, "ground_state": {"method": "r²SCAN", "program": "dft", "energy_above_hull_meV_per_atom": 10, "magnetic_order": "none"}, "notes_on_the_results": {"notes": ["By Löwdin's projections, Sn1's valence shell holds 1.30 s and 2.69 p electrons, of which the p orbital along the axis of Vzz holds 1.00 electrons, and the two across it 0.84 each on average; Sn2's valence shell holds 1.37 s and 2.83 p electrons, of which the p orbital along the axis of Vzz holds 0.97 electrons, and the two across it 0.93 each on average. These counts move charge from anions to cations, so they compare only between sites with like neighbours, and to about 0.03 electron. In our tests an imbalance of under 0.2 electron followed the gradient poorly. In a few test crystals an s electron was worth about +3.6 mm/s of shift, and a p electron −0.4."]}, "run_times": {"this_property": ["r²SCAN single point with electric field gradients (10 atoms, 1,960 k-points): 30 s on 16 vCPUs (AMD EPYC).", "r²SCAN single point with electric field gradients (10 atoms, 800 k-points): 48 s on 4 vCPUs (AMD EPYC).", "r²SCAN single point (10 atoms, 384 k-points): 39 s on 4 vCPUs (AMD EPYC).", "Together these used 14 vCPU-minutes."]}}